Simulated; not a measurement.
{"step": "CH3OH* → CH2OH* + H*", "covered_by": "dmbd*, 2 in the cell, or 1.2 a nm²", "abbreviations": {"dmbd": "2,3-dimethylbutadiene, C6H10"}, "face": "Ru(10-15)", "about": "Part of a network of reactions for the thermal atomic layer deposition of Ru on itself. The slab was cut from the crystal at rev-vdW-DF2's lattice (a = 2.711, c = 4.276 Å), and is 7.2 Å thick, with its lowest 50% of atoms held. It has narrow (0001) terraces, between steps of both close-packed sorts. In rev-vdW-DF2's tests of this slab with Cl, CO and an adatom, a finer k-mesh than the energies' moved an energy of adsorption by up to 0.01 eV (0.6%), a wider cell (where the site was the same) by 0.01 eV (0.6%), and more held layers by 0.13 eV (7.0%), where the percentages are of those energies' mean size.", "method": "Plane-wave PAW DFT in our DFT code. rev-vdW-DF2 made the structures and vibrations, from starts that learned potentials proposed, and r²SCAN+rVV10, optB88-vdW and RPBE are single points on those structures. optB88-vdW is close kin to rev-vdW-DF2, so their agreement shows little. RPBE has no dispersion, so it binds large fragments too weakly, to the slab and to each other. A star marks what is adsorbed. Energies are electronic, with no zero-point energy unless they say so. PET-MAD ran with D3 dispersion. The slab is Ru100, with its lowest 50 atoms held, in a cell of 1.69 nm² by 25 Å, with a dipole correction. Its k-mesh is 2×2 shifted for structures and 2×2 shifted for energies, which are extrapolated from a Gaussian smearing of 0.2 eV. Each energy had a search for lower electronic states. rev-vdW-DF2's also tested for a magnet, and the other methods have spin only where it found one. In a bond or a structure the slab's atoms are marked (s) and the layer's (l), and z is from the slab's highest atom under the layer alone. Atoms count as bonded within 1.22 times the sum of their covalent radii plus 0.1 Å, and hollows of different stacking aren't told apart. Wavenumbers are with the slab held still, so by the reduced mass the stretch of a bond to one of its atoms is too low, by up to about half where that atom is much the lighter. The layer is held still too, so the stretch of a heavy atom's bond to one of its light atoms can be several times too low. The layer's copies are spectators, and whatever the equation names is added to them. Every structure has that same count, which stay whole on the slab but are arranged anew, and its energy is taken against the layer alone, as its own search arranged it, which needn't be the lowest way. What is added can squeeze the spectators into the rest of a small cell, which can cost more than on a wide face at this coverage. Only a metal atom that is added, bare or in a complex, may bond to spectators, and not if one of its ligands is their like. Any other bond to one counts as another species, and so as another step. Whether such a layer would form, or last at a process's temperature, isn't tested here. Each reactant and product is at its lowest found, in a cell of its own with the whole layer.", "the_layer_alone_in_rev-vdW-DF2": {"copies_by_their_bonds": {"C to 1 Ru (×3); C to 2 Ru": 1, "C to 1 Ru (×2); C to 2 Ru (×2)": 1}}, "search": "The learned potential PET-MAD began 18 scans and 40 guesses with the bonds half made, tried tops in 64 further arrangements of the spectators, and refined the lowest. DFT tried 3 of its lowest paths, and a lower one may exist. Moves between sites, of the spectators too, are taken to be faster than the step.", "known_errors": ["Against 15 barriers of small molecules on Ru, Rh, Ir and NiAl, derived from measurements (three are those of functionals that match molecular beams, one of them RPBE), the mean absolute error was 0.41 eV (46% of the mean size) in rev-vdW-DF2, 0.50 (55%) in r²SCAN+rVV10, 0.35 (39%) in optB88-vdW and 0.16 (18%) in RPBE. On average rev-vdW-DF2 put the 7 from the gas 0.56 eV (77%) too low, the 5 splittings on the surface 0.29 eV (31%) too low and the 3 recombinations 0.28 eV (22%) too high. In rev-vdW-DF2, 29 differences between them of over 0.2 eV (0.87 on average) were 58% off, and 86% had the right sign. So rev-vdW-DF2 missed our pass mark (0.2 eV and 25%, with differences under 50% off and 85% right in sign). RPBE met it. Trends between faces are barely tested. No measured case had a halogen, a precursor or a large ligand, or was on Mo or a silicide.", "That check is of clean faces. Among spectators only two values were checked, water's binding among O on Ru and CO's barrier to burning among O on Rh (with 0.44 of a layer, against the measured 0.5), and the mean absolute error was 0.18 eV (20% of the mean size) in rev-vdW-DF2, 0.33 (37%) in r²SCAN+rVV10, 0.18 (21%) in optB88-vdW and 0.27 (30%) in RPBE. These are too few for a pass.", "A lower arrangement may exist. A fragment that is no step's reactant has seldom had such a start.", "Of 161 random states and tops on covered faces, a search twice as long from another seed found one lower by over 0.1 eV for 29 (18%), by 1.12 eV at most, and only a higher one for 25. It found one for 1 of the 2 that had none.", "In 14 random cases with no spin in the narrower cells, VASP's r²SCAN+rVV10 gave the saddles' heights over their two ends within 0.008 eV of this program's on average (1.0% of their mean size), and 0.04 eV at worst."], "outcome": "The top is a saddle that was converged on DFT's forces, with a negative curvature along its mode. DFT relaxations from its two sides gave the structures before and after it. Those could stop at 0.05 eV/Å, so either may be a shelf and no true minimum.", "top_above_the_reactants_eV": {"covered": {"rev-vdW-DF2": 0.36, "r²SCAN+rVV10": 0.33, "optB88-vdW": 0.48, "RPBE": 0.61, "range": "0.28 eV, 63% of their mean size (0.15 eV without RPBE)"}, "clean": {"rev-vdW-DF2": 0.41, "r²SCAN+rVV10": 0.39, "optB88-vdW": 0.52, "RPBE": 0.63}}, "top_above_the_free_molecule_eV": {"covered": {"rev-vdW-DF2": -0.59, "r²SCAN+rVV10": -0.78, "optB88-vdW": -0.5, "RPBE": 0.3, "range": "1.08 eV, 199% of their mean size (0.28 eV without RPBE)", "signs": "differ, but only by RPBE's"}, "clean": {"rev-vdW-DF2": -0.61, "r²SCAN+rVV10": -0.81, "optB88-vdW": -0.52, "RPBE": 0.23}}, "top_above_the_products_eV": {"covered": {"rev-vdW-DF2": 0.9, "r²SCAN+rVV10": 0.95, "optB88-vdW": 0.96, "RPBE": 0.97, "range": "0.07 eV, 7% of their mean size (0.06 eV without RPBE)"}, "clean": {"rev-vdW-DF2": 0.85, "r²SCAN+rVV10": 0.91, "optB88-vdW": 0.9, "RPBE": 0.89}}, "reaction_energy_eV": {"covered": {"rev-vdW-DF2": -0.53, "r²SCAN+rVV10": -0.62, "optB88-vdW": -0.47, "RPBE": -0.36, "range": "0.26 eV, 53% of their mean size (0.15 eV without RPBE)", "signs": "agree"}, "clean": {"rev-vdW-DF2": -0.44, "r²SCAN+rVV10": -0.52, "optB88-vdW": -0.37, "RPBE": -0.26}}, "rise_of_the_top_from_the_clean_face_eV": {"rev-vdW-DF2": 0.02, "r²SCAN+rVV10": 0.03, "optB88-vdW": 0.01, "RPBE": 0.08, "range": "0.07 eV, of values near zero (0.02 eV without RPBE)", "signs": "too near zero to tell"}, "rates": {"about": "By transition-state theory, at kT/h over the highest in free energy of the top and the two sides, with no tunnelling, diffusion or count of equivalent paths. Where two fragments meet, a constant is per site, and is to be multiplied by both coverages. The adsorbate's atoms vibrate harmonically on a rigid slab, with imaginary modes and those under 50 cm⁻¹ raised to that, which understates the entropy of what is loosely bound. They leave out the layer's own vibrations and the entropy of its arrangements.", "°C": [200, 300, 400], "forward": {"rev-vdW-DF2_zero_point_change_to_the_top_eV": -0.16, "rev-vdW-DF2_prefactor_over_the_top_at_300_°C_per_s": "4.0e+11", "log10_rate_constant_per_s": {"rev-vdW-DF2": [9.5, 9.9, 10.2], "r²SCAN+rVV10": [9.8, 10.2, 10.4], "optB88-vdW": [8.2, 8.8, 9.2], "RPBE": [6.9, 7.7, 8.3], "range": [2.9, 2.5, 2.1], "range_without_RPBE": [1.6, 1.4, 1.2]}}, "backward": {"rev-vdW-DF2_zero_point_change_to_the_top_eV": -0.02, "rev-vdW-DF2_prefactor_over_the_top_at_300_°C_per_s": "4.3e+12", "log10_rate_constant_per_s": {"rev-vdW-DF2": [3.2, 4.9, 6.1], "r²SCAN+rVV10": [2.7, 4.4, 5.7], "optB88-vdW": [2.6, 4.4, 5.6], "RPBE": [2.5, 4.3, 5.5], "range": [0.7, 0.6, 0.6], "range_without_RPBE": [0.6, 0.5, 0.5]}}, "from_the_gas": {"about": "Of an ideal gas that is trapped at every collision, and then either leaves or takes this step, on 15 sites a nm². It assumes a free way to where the path begins, which may be a ready hole in the layer, so the real chance may be orders of magnitude lower.", "collisions_per_site_and_s_at_10_Pa": [14000.0, 13000.0, 12000.0], "log10_chance_per_collision_if_the_way_in_is_free": {"rev-vdW-DF2": [0.0, 0.0, -0.1], "r²SCAN+rVV10": [0.0, 0.0, 0.0], "optB88-vdW": [0.0, 0.0, -0.2], "RPBE": [-6.6, -6.1, -5.8], "range": [6.6, 6.1, 5.8], "range_without_RPBE": [0.0, 0.0, 0.2]}}}, "in_rev-vdW-DF2": {"apart": {"CH3OH*": "O to 1 Ru", "CH2OH*": "C to 1 Ru; O to 1 Ru", "H*": "H to 2 Ru"}, "along_the_path": {"before": {"eV_against_the_top_on_the_structures_mesh": -0.36, "parting_C1–H4_Å": 1.1, "bonded": "O to 1 Ru"}, "top": {"eV_against_the_top_on_the_structures_mesh": 0.0, "parting_C1–H4_Å": 1.44, "bonded": "C to 1 Ru; H to 1 Ru; O to 1 Ru"}, "after": {"eV_against_the_top_on_the_structures_mesh": -0.61, "parting_C1–H4_Å": 2.79, "bonded": "C to 1 Ru; H to 2 Ru; O to 1 Ru"}}, "at_the_top": {"bonds_to_the_slab_Å": {"C1–Ru(s)": [2.24], "H4–Ru(s)": [1.77], "O5–Ru(s)": [2.28]}, "own_bonds_Å": {"C1–H2": 1.1, "C1–H3": 1.1, "C1–O5": 1.43, "O5–H6": 1.0}, "bader_charge_e": -0.14, "bader_charges_e": {"C1": 0.29, "H2": 0.06, "H3": 0.05, "H4": -0.02, "O5": -1.05, "H6": 0.54}, "work_function_eV": {"the_layer_alone": 4.11, "with_it": 3.98}, "wavenumbers_cm-1": "841i 123 145 229 277 383 605 703 787 930 1060 1155 1298 1366 1537 2901 2978 3137", "to_the_nearest_spectators_Å": ["C1–H(l) 2.92", "H6–H(l) 3.17"], "structure_Å": "C1 0.00 0.00 1.61; H2 0.91 0.25 2.20; H3 -0.54 -0.82 2.10; H4 -0.15 -0.68 0.35; O5 -0.81 1.18 1.55; H6 -1.66 0.95 1.08; Ru(s) 1.39 0.04 -0.15; Ru(s) 0.08 2.38 -0.17; H(l) 1.71 -2.23 2.40; H(l) -4.46 2.00 2.14"}}, "notes": ["Some of the clean face's values are from a cell of another width."], "doubts": ["The barrier to getting through the layer from the gas has no estimate here, and may be what limits this step."], "run_times": ["a search for a fragment's layers with the learned potential PET-MAD (180 atoms): 2,942 s on 16 vCPUs (AMD EPYC).", "anneals by molecular dynamics, and relaxations with a learned potential, and not DFT (132 atoms): 115 s on one shared H100.", "relaxations with a learned potential, and not DFT (132 atoms): 2 s on one shared H100.", "rev-vdW-DF2 relaxation of a slab in our DFT code, 4 runs (132 atoms): 190 to 670 s each on 16 vCPUs (AMD EPYC, Intel Xeon).", "rev-vdW-DF2 single point on a slab in our DFT code, with a search for lower electronic states, 3 runs (132 to 138 atoms): 56 to 849 s each on 16 vCPUs (AMD EPYC, Intel Xeon).", "a search for a fragment's poses with the learned potential PET-MAD (106 atoms): 294 s on 16 vCPUs (Intel Xeon).", "a search for a step's saddles with the learned potential PET-MAD, 2 runs (106 to 138 atoms): 728 to 1,392 s each on 16 vCPUs (AMD EPYC, Intel Xeon).", "a search for a fragment's poses among spectators with the learned potential PET-MAD (138 atoms): 381 s on 16 vCPUs (AMD EPYC).", "rev-vdW-DF2 search for a saddle and its ends in our DFT code, with the learned potential PET-MAD choosing the steps (138 atoms): 1,642 s on 16 vCPUs (AMD EPYC).", "r²SCAN+rVV10 single point on a slab in our DFT code, with a search for lower electronic states, 2 runs (132 to 138 atoms): 345 to 348 s each on 16 vCPUs (AMD EPYC).", "optB88-vdW single point on a slab in our DFT code, with a search for lower electronic states, 2 runs (132 to 138 atoms): 71 to 97 s each on 16 vCPUs (AMD EPYC).", "RPBE single point on a slab in our DFT code, with a search for lower electronic states, 2 runs (132 to 138 atoms): 42 to 69 s each on 16 vCPUs (AMD EPYC).", "rev-vdW-DF2 force constants of an adsorbate by finite differences in our DFT code (138 atoms): 5,105 s on 16 vCPUs (Intel Xeon)."]}